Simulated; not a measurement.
{"property": "adsorption energy beyond DFT", "adsorbate": "HNMe2", "adsorbate_name": "dimethylamine", "adsorbate_formula": "C2H7N", "surface": "bare Cu(111)", "series": ["Adsorption of ammonia and the methylamines on bare Cu(111), changing the number of methyl groups", "Adsorption of the secondary amines on bare Cu(111), changing the alkyl groups", "Adsorption of HNMe2 on the close-packed faces of bare metals, changing the metal", "Adsorption of HNMe2 on bare Cu, changing the face", "Adsorption of HNMe2 on the metals, nitrides and oxides that meet in selective deposition, changing the surface"], "definition": "The energy of the slab with one adsorbate, less those of the relaxed clean slab and the free adsorbate, so that a negative one means binding. It has no zero-point, thermal or spin–orbit term.", "slab": "The slab was cut from the bulk crystal, with 4 atomic layers. The lowest 2 are held at the bulk's places. Its cell has 64 Cu, and one adsorbate on one side, which is 1.14 per nm².", "structures": "A value beyond DFT is from single points on r²SCAN+rVV10's lattice and structures, and not at its own minimum. The structure with the adsorbate is the lowest found in which it stays whole, from poses that learned potentials proposed. Its N is bonded to 1 Cu of the surface.", "methods": {"RPA": "Exact exchange and the RPA's correlation on PBEsol's orbitals, with PAW, cutoffs of 570 eV for the orbitals and 200 eV for the response, and the DFT code's own corrections for that cutoff and for the mesh. It takes the whole slab, without spin, in a cell 24 Å high, with a shifted 2×2 mesh, and the free adsorbate in a box. The slab has Fermi–Dirac smearing of 0.1 eV.", "the functionals": "Plane-wave PAW DFT, with a dipole correction and Gaussian smearing of 0.2 eV, extrapolated to none. r²SCAN+rVV10 relaxed the slabs at a cutoff of 570 eV with a shifted 2×2 mesh, and their energies are single points with a shifted 4×4 mesh. rev-vdW-DF2 and vdW-DF2 each relaxed the lowest structure and its references again, with no search of its own (so a looser form may be lower in it) and with the slab scaled to its own lattice, at 510 eV (570 for vdW-DF2). The free adsorbate is in a box, at Γ with 0.01 eV of smearing, relaxed from a conformer that the learned potential OrbMol chose. The DFT code's cutoffs are the middle of a smooth edge, and its single points have its search for lower electronic states. The slab's runs have no spin."}, "known_errors": {"beyond DFT": "Against 16 measured energies of NH₃ and small organic molecules on Cu, Ag, Au and Pt, RPA erred by 0.12 eV (18%) on average, and missed our marks for changes between like cases; r²SCAN+rVV10 erred by 0.22 eV (31%) in the same cases. In tests of convergence alone, a finer mesh or a higher response cutoff moved the RPA by 0.01 eV (1%) on average.", "the functionals": "Against 16 measured energies of NH₃ and small organic molecules on Cu, Ag, Au and Pt, r²SCAN+rVV10 failed our check. It missed them by 0.22 eV on average (31% of their mean), always binding too strongly, and changes between like cases by 0.22 eV (42%). The other methods' errors in the energies were 11% in rev-vdW-DF2, 34% in vdW-DF2 and 55% in RPBE (4 cases). Against the RPA on its own structures, on Cu, Ru, Mo and TiN, r²SCAN+rVV10 bound molecules more strongly by 0.42 eV on average (44%, in 38 cases), and atoms and radicals by 0.45 eV (12%, in 17). rev-vdW-DF2 did so by 21% and 13%. In 70 random cases, two searches that were at least as thorough as this one differed by over 0.05 eV in five (by up to 1.2 eV, or about 50%), and in a sixth only one of them found a minimum with the molecule whole. So a lower structure is missed in a few per cent or more. In 25 cases, 1.3 to 2 times the area moved the energy by 0.02 eV on average (1%), and 0.19 at most. On ten metallic faces two more held layers moved CO's and O's energies by 0.06 eV on average (2%), and by 0.13 at most."}, "adsorption_energy_eV": {"RPA": -0.78, "r²SCAN+rVV10": -1.06, "rev-vdW-DF2": -0.87, "vdW-DF2": -0.66}, "agreement": "All the methods agree on the sign.", "structure": {"about": "In Å, from the slab's nearest atom, with z along the outward normal.", "cell_ang": [[10.07, 0.0, 0.0], [-5.035, 8.721, 0.0], [0.0, 0.0, 27.0]], "adsorbate": ["C 0.29 -1.24 2.76", "N 0.10 0.07 2.11", "C -0.99 0.81 2.76", "H 1.17 -1.73 2.34", "H 0.41 -1.13 3.84", "H -0.58 -1.86 2.56", "H 0.96 0.61 2.23", "H -1.05 1.82 2.34", "H -0.84 0.88 3.84", "H -1.94 0.30 2.55"], "nearest_atoms_of_the_slab": ["Cu 0.00 0.00 0.00", "Cu -1.27 2.21 -0.21", "Cu 1.28 -2.20 -0.21", "Cu -2.54 0.00 -0.21", "Cu -1.28 -2.19 -0.21", "Cu 1.27 2.21 -0.21", "Cu 2.55 0.00 -0.21", "Cu 3.78 -2.18 -0.18", "Cu 0.00 4.37 -0.18", "Cu -3.78 2.18 -0.19", "Cu 0.00 -4.36 -0.19", "Cu -2.52 4.36 -0.18"]}, "run_times": ["the RPA on PBEsol's orbitals, in the DFT code (74 atoms): 140 s on one H200.", "the RPA on PBEsol's orbitals, in the DFT code (64 atoms): 138 s on one H100.", "the RPA on PBEsol's orbitals, for the free adsorbate, in the DFT code (10 atoms): 26 s on one H100."]}